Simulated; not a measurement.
{"formula": "Ag3InBr2Cl6", "space_group": "C2/m", "property": "relaxed structure and formation energy", "method": {"name": "r²SCAN+rVV10", "program": "dft", "known_error": "On compounds with a large volume per atom in our tests, it missed measured formation enthalpies by 0.06 eV per atom and volumes by 1.7% on average. Its competing phases and elements may have used any of our builds. Put on one zero, their energies agreed within 0.13 meV per atom in nine of ten, but about one magnetic run in fifty ended in another state."}, "notes": ["The hull is built from a list of measured and predicted phases of these elements, in the same method. Most of those were relaxed by a learned potential and then loosely by DFT, which in a few left the potential's cell as it was.", "In our tests the cohesive energies of 22 transition metals missed by 0.4 eV per atom on average, and a compound carries its elements' errors in proportion.", "A label such as Ag1 counts that element's sites, in the structure's order.", "The formation energy is relative to fcc Ag, fcc In, solid Br₂ and Cl₂ molecules.", "Our list of phases has no other structure of this formula, so none was compared.", "Without a U, r²SCAN+rVV10 can turn an insulating oxide or halide with moments into a metal.", "r²SCAN+rVV10 can give a metal moments that are too large, or that the real one lacks, and can choose the wrong order."], "caution": "Some of these results are doubtful; see the notes after them.", "values": {"formation_energy_eV_per_atom": -0.805, "energy_above_hull_meV_per_atom": 30, "cohesive_energy_eV_per_atom": 2.72, "band_gap_eV": 0.0, "states_at_fermi_level_per_eV_per_atom": 0.14, "unenhanced_sommerfeld_coefficient_mJ_per_K2_per_mol_of_atoms": 0.33, "density_g_per_cm3": 4.61, "volume_Å3_per_atom": 24.32, "magnetic_order": "antiferromagnetic", "kind_of_order_is_decided_in_this_method": true, "net_moment_μB_per_formula_unit": 0.0, "dimensions_of_bonding": 3, "is_polar": false, "nearest_neighbours_Å": {"In–Cl": 2.45, "Ag–Cl": 2.53, "Ag–Br": 2.65}, "neighbours": {"Ag1": "2 Br at 2.65 Å and 4 Cl at 2.73 Å [AgBr₂Cl₄ octahedron, angles 86 to 94°]", "Ag2": "4 Cl (2 at 2.53 and 2 at 2.80 Å) and 2 Br at 2.66 Å [AgCl₄Br₂ octahedron, uneven bonds, angles 83 to 97°]", "In": "6 Cl (2 at 2.45 and 4 at 2.59 Å) [InCl₆ octahedron]", "Br": "3 Ag (1 at 2.65 and 2 at 2.66 Å)", "Cl1": "1 In at 2.45 Å and 2 Ag at 2.80 Å", "Cl2": "2 Ag at 2.53 and 2.73 Å and 1 In at 2.59 Å"}, "shortest_distances_of_other_pairs_Å": {"Ag–Ag": 3.77, "Ag–In": 3.79}, "lowest_mixture_of_other_formulas": [{"formula": "InCl3", "space_group": "C2/m", "share_of_atoms": 0.333, "formation_energy_eV_per_atom": -1.461, "structure_is_by_analogy": true}, {"formula": "Ag3Cl4", "space_group": "P-1", "share_of_atoms": 0.292, "formation_energy_eV_per_atom": -0.66, "structure_is_by_analogy": true}, {"formula": "Ag3Br2Cl2", "space_group": "P-1", "share_of_atoms": 0.292, "formation_energy_eV_per_atom": -0.531, "structure_is_from": "OQMD"}, {"formula": "Br2", "share_of_atoms": 0.083}], "energy_above_that_mixture_meV_per_atom": 30}, "structure": {"cell": {"a": 13.145, "b": 7.539, "c": 5.89, "beta": 89.92}, "sites": [["Ag", "2a", 0, 0, 0], ["Ag", "4f", 0.25, 0.25, 0.5], ["In", "2d", 0, 0.5, 0.5], ["Br", "4i", 0.1724, 0, 0.2334], ["Cl", "4i", 0.3552, 0, 0.7611], ["Cl", "8j", 0.0883, 0.2537, 0.7347]], "relaxed_in": "r²SCAN+rVV10", "before_relaxation": {"source": "a calculated one from the Alexandria database", "space_group": "C2/m", "cell": {"a": 13.782, "b": 7.585, "c": 6.063, "beta": 93.89}, "sites": [["Ag", "2a", 0, 0, 0], ["Ag", "4f", 0.25, 0.25, 0.5], ["In", "2d", 0, 0.5, 0.5], ["Br", "4i", 0.1677, 0, 0.2363], ["Cl", "4i", 0.342, 0, 0.7196], ["Cl", "8j", 0.0798, 0.2618, 0.7468]]}}, "notes_on_the_results": {"notes": ["DFT reaches this structure both by itself and after a learned potential has taken the relaxation's first steps. No distortion of lower symmetry was looked for, except any that an order of spins or orbitals brings, so the crystal may be unstable against one.", "The states at the Fermi level are averaged over about 0.1 eV. Its bands overlap so little that this average may be what gives it most of them, so they and the Sommerfeld coefficient are only rough.", "Through its 2 Br and 4 Cl, Ag1 shares corners with 8 Ag (Ag–Cl/Br–Ag 129 to 131°) and 4 In. Through its 2 Br and 4 Cl, Ag2 shares edges with 2 Ag and 2 In, and corners with 4 Ag (Ag–Cl/Br–Ag 129 to 131°). Through its 6 Cl, In shares edges with 4 Ag, and corners with 4 Ag.", "It has no gap, as the valence and conduction bands overlap, by at least 0.04 eV."]}, "run_times": {"relaxation_and_ground_state": ["The learned potential PET-MAD, first guess at the structure, which DFT may not use (12 atoms): 11 s on 4 vCPUs (Intel Xeon).", "r²SCAN+rVV10 single point, 3 runs (12 atoms): from 13 s (72 k-points, light settings) to 26 s (30 k-points, spin-polarised) on 4 vCPUs, summing to 55 s.", "r²SCAN+rVV10 single point, 20 runs (spin-polarised): from 5 s (12 atoms, 60 k-points, light settings) to 1.7 min (24 atoms, 168 k-points) on 16 vCPUs, summing to 5.3 min.", "r²SCAN+rVV10 relaxation, 3 runs (12 atoms): from 5 s (48 k-points, 2 steps) to 30 s (120 k-points, spin-polarised, 7 steps) on 16 vCPUs (Intel Xeon), summing to 45 s.", "r²SCAN+rVV10 single point with band energies, 2 runs (24 atoms, 168 k-points, spin-polarised): 92 s (bands at 25 k-points) and 2.9 min (bands at 144 k-points) on 16 vCPUs (Intel Xeon).", "Together these used 2.9 vCPU-hours."]}}